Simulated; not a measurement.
{"material": "amorphous AlGaO₃ on Ge", "family": "amorphous insulators on silicon, germanium and other cubic channels", "design": {"channel": "Ge", "host": "Al", "guest": "Ga", "share": 0.5, "nitrogen": 0}, "what": "one periodic stack of amorphous AlGaO₃ and Ge(001), with two interfaces", "formula": "Al30Ga30Ge88O106", "method": "A stack is periodic, with two abrupt interfaces on Ge(001), and has no native oxide, interlayer, hydrogen or fixed charge. The insulator has just enough extra anions to take the electrons of the faces' cut bonds. The insulator was melted and quenched between the faces by the learned potential PET-MAD, with every mass set to 25 u, under restraints that keep the channel whole, its back bonds free of anions, the anions apart and the film unpolarised. Then r²SCAN relaxed it for up to about eight steps at one k-point, with the channel's inner planes held, and lined up the two sides by the potentials at their atoms. The insulator's edges are medians over 6 cells of the glass alone, which PET-MAD quenched and r²SCAN relaxed. They are from PBE0 with 1/ε∞ of exact exchange, in one snapshot of PET-MAD's zero-point and 300 K vibrations. The channel's edges are HSE06's at r²SCAN's lattice, with the valence edge raised as spin–orbit coupling raises r²SCAN's. The code is our DFT code, but for the channel's lattice and spin–orbit shift and the glass's ε∞, which are VASP's.", "check_against_measurements": {"summary": "This method failed its check, against internal photoemission from one group on 12 channels and photoemission from seven groups on silicon. Between channels, a change in the insulator's conduction edge over the channel's valence edge was 0.68 eV off (root mean square), where 0.5 was allowed and predicting no change gives 0.70. A change of insulator was 0.69 eV off for electrons, against 0.64, and 0.87 for holes, against 0.92. Without silica, both were about twice as far off as predicting no change. Against internal photoemission, the conduction edges of insulators other than silica lay 0.5 eV too low on silicon, on average, and 0.5 eV too high on germanium. Barriers for holes were 0.7 eV too high on average, and Al₂O₃'s and HfO₂'s on silicon 0.9 to 2.3 eV too high. Nine of the alloy channels weren't compared, SiGe among them. The channel's gap, which the barrier for electrons subtracts, is unchecked, as are the density, the permittivity and the bonds.", "properties": {}}, "caveats": ["The potential feels no long-range field, and it sets where the ions near the interface end up, and so the interface's dipole. Melting eight pairs again in r²SCAN moved their mean barriers by up to 0.7 eV, and the standard errors leave that out.", "A stack has a gap if r²SCAN gives it over 0.3 eV at its one k-point. The others are averaged in, and the mean is unsound if they are the majority.", "By our own rule, a cell is partly crystallised if its cations' strongest Bragg peak is over half a perfect crystal's. Glassy ones have 0.15 to 0.4 of it, and some lie between.", "The hybrid's gaps of these glasses can miss those of real films by about 2 eV either way. Silica's is 9.9 eV against a measured 8.9 (Afanas'ev and Stesmans, 2000)."], "against_photoemission": "This very pair wasn't compared. In the check's Al₂O₃ on Ge, the insulator's conduction edge over the channel's valence edge is 0.58 eV above one group's measured value, and the barrier for holes is 0.48 eV above what follows from that group's gap of the insulator. This design may miss by another amount.", "this_stack": {"electron_barrier_ev": 1.436, "hole_barrier_ev": 3.773, "r2scan_gap_at_one_k_point_ev": 0.737}, "mean_of_all_stacks": {"electron_barrier_ev": 1.301, "hole_barrier_ev": 3.907, "percent_with_a_gap": 100.0}, "partly_crystallised": false, "strongest_bragg_peak_of_the_cations": 0.203, "mean_atom_of_the_channel_faces": {"bonds_to_insulator_anions": 2.0, "bonds_to_insulator_cations": 0.062, "bonds_along_the_face": 0.0, "share_with_under_four_bonds": 0.0}, "largest_force_left_ev_angstrom": 0.087, "quench_ps": 13.8, "structure_from_learned_potential": {"lattice_angstrom": [[11.361, 0.0, 0.0], [0.0, 11.361, 0.0], [0.0, 0.0, 32.312]], "sites_fractional": [["Ge", 0.0227, 0.9986, 0.4389], ["Ge", 0.2313, 0.2126, 0.442], ["Ge", 0.0362, 0.5121, 0.4398], ["Ge", 0.2396, 0.7239, 0.4383], ["Ge", 0.5271, 0.0302, 0.44], ["Ge", 0.7484, 0.2243, 0.4439], ["Ge", 0.5311, 0.4944, 0.441], ["Ge", 0.7407, 0.7248, 0.4389], ["Ge", 0.1332, 0.364, 0.3968], ["Ge", 0.3825, 0.1282, 0.3956], ["Ge", 0.1347, 0.8672, 0.3944], ["Ge", 0.3832, 0.6106, 0.3983], ["Ge", 0.6451, 0.3669, 0.396], ["Ge", 0.8814, 0.1155, 0.3975], ["Ge", 0.6264, 0.8732, 0.3983], ["Ge", 0.8859, 0.6164, 0.3968], ["Ge", 0.9982, 0.2486, 0.3532], ["Ge", 0.2553, 0.0008, 0.3524], ["Ge", 0.0003, 0.7504, 0.3522], ["Ge", 0.2529, 0.4948, 0.3529], ["Ge", 0.5039, 0.2555, 0.3524], ["Ge", 0.7512, 0.9971, 0.3532], ["Ge", 0.4987, 0.7482, 0.354], ["Ge", 0.7558, 0.5006, 0.3519], ["Ge", 0.125, 0.125, 0.3076], ["Ge", 0.375, 0.375, 0.3076], ["Ge", 0.125, 0.625, 0.3076], ["Ge", 0.375, 0.875, 0.3076], ["Ge", 0.625, 0.125, 0.3076], ["Ge", 0.875, 0.375, 0.3076], ["Ge", 0.625, 0.625, 0.3076], ["Ge", 0.875, 0.875, 0.3076], ["Ge", 0.0, 0.0, 0.2637], ["Ge", 0.25, 0.25, 0.2637], ["Ge", 0.0, 0.5, 0.2637], ["Ge", 0.25, 0.75, 0.2637], ["Ge", 0.5, 0.0, 0.2637], ["Ge", 0.75, 0.25, 0.2637], ["Ge", 0.5, 0.5, 0.2637], ["Ge", 0.75, 0.75, 0.2637], ["Ge", 0.125, 0.375, 0.2197], ["Ge", 0.375, 0.125, 0.2197], ["Ge", 0.125, 0.875, 0.2197], ["Ge", 0.375, 0.625, 0.2197], ["Ge", 0.625, 0.375, 0.2197], ["Ge", 0.875, 0.125, 0.2197], ["Ge", 0.625, 0.875, 0.2197], ["Ge", 0.875, 0.625, 0.2197], ["Ge", 0.0, 0.25, 0.1758], ["Ge", 0.25, 0.0, 0.1758], ["Ge", 0.0, 0.75, 0.1758], ["Ge", 0.25, 0.5, 0.1758], ["Ge", 0.5, 0.25, 0.1758], ["Ge", 0.75, 0.0, 0.1758], ["Ge", 0.5, 0.75, 0.1758], ["Ge", 0.75, 0.5, 0.1758], ["Ge", 0.125, 0.125, 0.1318], ["Ge", 0.375, 0.375, 0.1318], ["Ge", 0.125, 0.625, 0.1318], ["Ge", 0.375, 0.875, 0.1318], ["Ge", 0.625, 0.125, 0.1318], ["Ge", 0.875, 0.375, 0.1318], ["Ge", 0.625, 0.625, 0.1318], ["Ge", 0.875, 0.875, 0.1318], ["Ge", 0.9944, 0.0048, 0.0855], ["Ge", 0.2476, 0.2535, 0.0877], ["Ge", 0.008, 0.4935, 0.0866], ["Ge", 0.2519, 0.7484, 0.0893], ["Ge", 0.5061, 0.9973, 0.0903], ["Ge", 0.7488, 0.2562, 0.0871], ["Ge", 0.5052, 0.5006, 0.0854], ["Ge", 0.7526, 0.7517, 0.0853], ["Ge", 0.1262, 0.3649, 0.0371], ["Ge", 0.3854, 0.1305, 0.0519], ["Ge", 0.1336, 0.8804, 0.0479], ["Ge", 0.3778, 0.6295, 0.0437], ["Ge", 0.6401, 0.3861, 0.0394], ["Ge", 0.8649, 0.1345, 0.0401], ["Ge", 0.6213, 0.8804, 0.0423], ["Ge", 0.8922, 0.6287, 0.0454], ["Ge", 0.9755, 0.2633, 0.9899], ["Ge", 0.2709, 0.0014, 0.0096], ["Ge", 0.0363, 0.7405, 0.0033], ["Ge", 0.2545, 0.508, 0.9974], ["Ge", 0.4943, 0.2589, 0.0058], ["Ge", 0.7063, 0.0391, 0.9984], ["Ge", 0.472, 0.7819, 0.9996], ["Ge", 0.7938, 0.499, 0.9975], ["O", 0.808, 0.1733, 0.5842], ["O", 0.1412, 0.6848, 0.6839], ["O", 0.7781, 0.2823, 0.9247], ["O", 0.9566, 0.9289, 0.4806], ["Al", 0.3927, 0.3775, 0.7539], ["Al", 0.9649, 0.8777, 0.5307], ["O", 0.0827, 0.5753, 0.6005], ["Ga", 0.1445, 0.1206, 0.9292], ["Al", 0.4261, 0.6565, 0.6473], ["O", 0.1328, 0.0977, 0.4573], ["O", 0.3546, 0.7844, 0.6697], ["O", 0.2169, 0.7862, 0.8135], ["O", 0.5749, 0.131, 0.9755], ["O", 0.5219, 0.5143, 0.6395], ["Ga", 0.4205, 0.4168, 0.9245], ["Al", 0.8866, 0.2216, 0.894], ["Ga", 0.524, 0.2856, 0.8162], ["O", 0.4529, 0.1397, 0.8345], ["O", 0.7354, 0.9129, 0.7302], ["O", 0.4164, 0.2137, 0.5545], ["Ga", 0.5362, 0.5804, 0.8471], ["Al", 0.1321, 0.4881, 0.7733], ["Al", 0.1487, 0.9325, 0.8168], ["Ga", 0.0759, 0.727, 0.5832], ["Al", 0.7665, 0.1749, 0.8233], ["Ga", 0.7817, 0.7319, 0.5908], ["Al", 0.3977, 0.8668, 0.5083], ["Al", 0.6313, 0.0243, 0.7476], ["Al", 0.2109, 0.9317, 0.5731], ["O", 0.664, 0.0633, 0.7999], ["Ga", 0.5487, 0.0056, 0.8373], ["Al", 0.1132, 0.6917, 0.8412], ["O", 0.4484, 0.4737, 0.5636], ["O", 0.2865, 0.5191, 0.942], ["O", 0.8947, 0.2758, 0.8422], ["Al", 0.5179, 0.1072, 0.923], ["O", 0.8287, 0.0902, 0.8692], ["Al", 0.0218, 0.8475, 0.9104], ["O", 0.2571, 0.9885, 0.8495], ["O", 0.0536, 0.6082, 0.7542], ["O", 0.0353, 0.8797, 0.8491], ["O", 0.0429, 0.3679, 0.7741], ["O", 0.1359, 0.4044, 0.6537], ["Ga", 0.6055, 0.4964, 0.5915], ["O", 0.2759, 0.263, 0.4903], ["O", 0.982, 0.8354, 0.6911], ["Ga", 0.9903, 0.1348, 0.5744], ["O", 0.721, 0.4704, 0.7159], ["Ga", 0.3274, 0.4365, 0.599], ["Al", 0.9237, 0.6111, 0.7826], ["O", 0.8592, 0.6931, 0.7431], ["Al", 0.5758, 0.4683, 0.6886], ["Ga", 0.8622, 0.9393, 0.6897], ["O", 0.9139, 0.3875, 0.5649], ["O", 0.0396, 0.2232, 0.5292], ["Al", 0.4947, 0.1968, 0.7105], ["O", 0.4757, 0.0334, 0.7359], ["Ga", 0.1186, 0.0421, 0.7209], ["O", 0.591, 0.4575, 0.8139], ["Ga", 0.0575, 0.3901, 0.5969], ["O", 0.5949, 0.3137, 0.6866], ["O", 0.7755, 0.8531, 0.8138], ["O", 0.1718, 0.083, 0.5711], ["Ga", 0.4963, 0.3416, 0.5325], ["Al", 0.7662, 0.9801, 0.9012], ["O", 0.6349, 0.6669, 0.7716], ["O", 0.496, 0.2591, 0.9107], ["Ga", 0.6446, 0.6956, 0.516], ["Al", 0.9069, 0.3449, 0.794], ["O", 0.3704, 0.8981, 0.9838], ["O", 0.8382, 0.4877, 0.7925], ["O", 0.9584, 0.6817, 0.8285], ["Al", 0.7255, 0.271, 0.7182], ["O", 0.1304, 0.6261, 0.4575], ["O", 0.1117, 0.0125, 0.7746], ["O", 0.302, 0.7779, 0.4829], ["O", 0.3795, 0.0464, 0.9137], ["O", 0.9111, 0.4032, 0.9823], ["O", 0.2075, 0.2167, 0.8901], ["O", 0.24, 0.9478, 0.6991], ["O", 0.961, 0.0675, 0.6973], ["Ga", 0.2118, 0.2214, 0.5398], ["Al", 0.6127, 0.0373, 0.6578], ["O", 0.2986, 0.5663, 0.6342], ["Ga", 0.7647, 0.0153, 0.5884], ["Ga", 0.53, 0.8762, 0.5791], ["O", 0.5017, 0.3933, 0.48], ["O", 0.5426, 0.7209, 0.958], ["Al", 0.9918, 0.6862, 0.7074], ["O", 0.9644, 0.5589, 0.6752], ["Al", 0.4061, 0.904, 0.7074], ["Ga", 0.7449, 0.7868, 0.7654], ["O", 0.7923, 0.2533, 0.7712], ["O", 0.522, 0.7911, 0.5271], ["O", 0.5221, 0.7456, 0.6141], ["O", 0.3227, 0.7619, 0.9114], ["O", 0.4065, 0.4998, 0.8732], ["O", 0.0132, 0.2326, 0.6206], ["Ga", 0.6864, 0.5091, 0.7724], ["O", 0.4899, 0.4917, 0.7348], ["O", 0.5807, 0.4641, 0.9261], ["Ga", 0.4845, 0.6536, 0.7471], ["O", 0.9228, 0.9887, 0.567], ["O", 0.3481, 0.2957, 0.6289], ["O", 0.7785, 0.0043, 0.9537], ["O", 0.8141, 0.277, 0.4889], ["O", 0.4075, 0.7985, 0.7507], ["Al", 0.9397, 0.3342, 0.5127], ["O", 0.1611, 0.8421, 0.6165], ["O", 0.3613, 0.9111, 0.5607], ["O", 0.8647, 0.2998, 0.6895], ["O", 0.478, 0.1232, 0.6603], ["O", 0.1018, 0.7055, 0.8962], ["Al", 0.1394, 0.5604, 0.6523], ["O", 0.3954, 0.3559, 0.9794], ["O", 0.9228, 0.7519, 0.5636], ["O", 0.4173, 0.6355, 0.808], ["O", 0.198, 0.115, 0.9824], ["O", 0.7728, 0.7639, 0.4903], ["O", 0.3729, 0.3498, 0.809], ["Ga", 0.6379, 0.6226, 0.9285], ["Ga", 0.8414, 0.461, 0.6734], ["Ga", 0.2446, 0.2908, 0.6732], ["O", 0.6563, 0.2619, 0.8483], ["O", 0.7736, 0.5905, 0.9555], ["O", 0.4715, 0.8721, 0.8315], ["Al", 0.2033, 0.8194, 0.669], ["O", 0.1162, 0.8411, 0.5416], ["O", 0.5523, 0.9058, 0.6785], ["Al", 0.9859, 0.2083, 0.6747], ["Al", 0.2205, 0.6619, 0.9289], ["O", 0.7687, 0.7226, 0.6466], ["Ga", 0.6462, 0.3296, 0.9013], ["O", 0.6131, 0.0159, 0.8919], ["O", 0.6254, 0.6151, 0.4629], ["Ga", 0.2923, 0.9123, 0.9018], ["O", 0.1327, 0.1934, 0.6951], ["O", 0.5352, 0.2695, 0.7595], ["O", 0.7629, 0.9912, 0.6467], ["O", 0.997, 0.202, 0.9361], ["O", 0.1643, 0.5469, 0.8269], ["O", 0.5747, 0.0346, 0.5996], ["Ga", 0.6241, 0.7706, 0.6608], ["O", 0.1988, 0.3683, 0.569], ["O", 0.2752, 0.481, 0.758], ["O", 0.69, 0.6151, 0.563], ["O", 0.1364, 0.9565, 0.9206], ["O", 0.9925, 0.4526, 0.4861], ["Ga", 0.3194, 0.4984, 0.8237], ["O", 0.356, 0.2786, 0.7138], ["O", 0.4443, 0.9894, 0.4822], ["O", 0.1559, 0.6471, 0.9812], ["O", 0.5406, 0.6605, 0.6917], ["Ga", 0.3186, 0.1347, 0.8641], ["Al", 0.781, 0.3257, 0.5862], ["Ga", 0.4503, 0.1737, 0.6076], ["O", 0.9823, 0.8129, 0.9615], ["O", 0.6419, 0.3548, 0.5628], ["Al", 0.8919, 0.8186, 0.8432], ["O", 0.6356, 0.1267, 0.4618], ["O", 0.7038, 0.8685, 0.5721], ["O", 0.6406, 0.6638, 0.8748], ["Al", 0.3723, 0.7895, 0.8048], ["O", 0.6686, 0.1229, 0.7072], ["O", 0.8625, 0.8575, 0.8947], ["O", 0.7545, 0.4335, 0.626]]}, "structure_after_r2scan": {"lattice_angstrom": [[11.361, 0.0, 0.0], [0.0, 11.361, 0.0], [0.0, 0.0, 32.312]], "sites_fractional": [["Ge", 0.0144, 0.9982, 0.4378], ["Ge", 0.2235, 0.2112, 0.4409], ["Ge", 0.0271, 0.5104, 0.4386], ["Ge", 0.2283, 0.7239, 0.4358], ["Ge", 0.5202, 0.0267, 0.4387], ["Ge", 0.7375, 0.2258, 0.4409], ["Ge", 0.521, 0.4959, 0.4394], ["Ge", 0.7336, 0.7258, 0.4392], ["Ge", 0.1272, 0.3637, 0.3965], ["Ge", 0.3767, 0.1263, 0.3955], ["Ge", 0.1262, 0.8678, 0.3933], ["Ge", 0.3763, 0.6128, 0.3978], ["Ge", 0.6366, 0.3692, 0.395], ["Ge", 0.8764, 0.1174, 0.3971], ["Ge", 0.6227, 0.8723, 0.3979], ["Ge", 0.8789, 0.6169, 0.3972], ["Ge", 0.996, 0.2473, 0.3521], ["Ge", 0.2517, 0.999, 0.3516], ["Ge", 0.996, 0.748, 0.3512], ["Ge", 0.2499, 0.4933, 0.3521], ["Ge", 0.4996, 0.2529, 0.3516], ["Ge", 0.7495, 0.996, 0.3524], ["Ge", 0.4968, 0.7466, 0.3531], ["Ge", 0.7527, 0.4994, 0.3511], ["Ge", 0.125, 0.125, 0.3076], ["Ge", 0.375, 0.375, 0.3076], ["Ge", 0.125, 0.625, 0.3076], ["Ge", 0.375, 0.875, 0.3076], ["Ge", 0.625, 0.125, 0.3076], ["Ge", 0.875, 0.375, 0.3076], ["Ge", 0.625, 0.625, 0.3076], ["Ge", 0.875, 0.875, 0.3076], ["Ge", 0.0, 0.0, 0.2637], ["Ge", 0.25, 0.25, 0.2637], ["Ge", 0.0, 0.5, 0.2637], ["Ge", 0.25, 0.75, 0.2637], ["Ge", 0.5, 0.0, 0.2637], ["Ge", 0.75, 0.25, 0.2637], ["Ge", 0.5, 0.5, 0.2637], ["Ge", 0.75, 0.75, 0.2637], ["Ge", 0.125, 0.375, 0.2197], ["Ge", 0.375, 0.125, 0.2197], ["Ge", 0.125, 0.875, 0.2197], ["Ge", 0.375, 0.625, 0.2197], ["Ge", 0.625, 0.375, 0.2197], ["Ge", 0.875, 0.125, 0.2197], ["Ge", 0.625, 0.875, 0.2197], ["Ge", 0.875, 0.625, 0.2197], ["Ge", 0.0, 0.25, 0.1758], ["Ge", 0.25, 0.0, 0.1758], ["Ge", 0.0, 0.75, 0.1758], ["Ge", 0.25, 0.5, 0.1758], ["Ge", 0.5, 0.25, 0.1758], ["Ge", 0.75, 0.0, 0.1758], ["Ge", 0.5, 0.75, 0.1758], ["Ge", 0.75, 0.5, 0.1758], ["Ge", 0.125, 0.125, 0.1318], ["Ge", 0.375, 0.375, 0.1318], ["Ge", 0.125, 0.625, 0.1318], ["Ge", 0.375, 0.875, 0.1318], ["Ge", 0.625, 0.125, 0.1318], ["Ge", 0.875, 0.375, 0.1318], ["Ge", 0.625, 0.625, 0.1318], ["Ge", 0.875, 0.875, 0.1318], ["Ge", 0.9917, 0.0055, 0.0859], ["Ge", 0.244, 0.2549, 0.0874], ["Ge", 0.0043, 0.494, 0.0865], ["Ge", 0.2481, 0.7504, 0.0893], ["Ge", 0.5029, 0.9985, 0.0902], ["Ge", 0.7467, 0.2571, 0.087], ["Ge", 0.5017, 0.5017, 0.0853], ["Ge", 0.7493, 0.753, 0.0858], ["Ge", 0.1174, 0.3626, 0.0359], ["Ge", 0.376, 0.126, 0.0512], ["Ge", 0.1249, 0.8781, 0.047], ["Ge", 0.371, 0.6293, 0.0432], ["Ge", 0.6321, 0.3822, 0.039], ["Ge", 0.8564, 0.131, 0.0391], ["Ge", 0.6137, 0.877, 0.0414], ["Ge", 0.8818, 0.6247, 0.0453], ["Ge", 0.9609, 0.2621, 0.989], ["Ge", 0.2623, 0.9971, 0.0083], ["Ge", 0.0206, 0.7398, 0.0036], ["Ge", 0.2367, 0.5143, 0.999], ["Ge", 0.4863, 0.2526, 0.0057], ["Ge", 0.695, 0.0363, 0.9974], ["Ge", 0.463, 0.7793, 0.9986], ["Ge", 0.7823, 0.4957, 0.9969], ["O", 0.7796, 0.1686, 0.5819], ["O", 0.1121, 0.6786, 0.6819], ["O", 0.7573, 0.2755, 0.9229], ["O", 0.941, 0.9287, 0.4784], ["Al", 0.3649, 0.3678, 0.7531], ["Al", 0.9359, 0.8698, 0.5278], ["O", 0.0557, 0.5684, 0.599], ["Ga", 0.1226, 0.1116, 0.9286], ["Al", 0.3984, 0.6476, 0.6462], ["O", 0.1266, 0.095, 0.4567], ["O", 0.3275, 0.7747, 0.6694], ["O", 0.1912, 0.7775, 0.8125], ["O", 0.559, 0.1231, 0.9743], ["O", 0.4953, 0.5054, 0.6382], ["Ga", 0.4014, 0.409, 0.9252], ["Al", 0.8652, 0.2126, 0.8928], ["Ga", 0.4973, 0.2775, 0.8154], ["O", 0.428, 0.1311, 0.833], ["O", 0.7055, 0.903, 0.729], ["O", 0.3928, 0.2115, 0.5539], ["Ga", 0.5107, 0.5705, 0.8471], ["Al", 0.1071, 0.4822, 0.772], ["Al", 0.1209, 0.9231, 0.8151], ["Ga", 0.0496, 0.7205, 0.5814], ["Al", 0.7419, 0.1647, 0.8221], ["Ga", 0.7553, 0.7273, 0.5906], ["Al", 0.3811, 0.8691, 0.5064], ["Al", 0.6026, 0.0148, 0.7468], ["Al", 0.185, 0.924, 0.5701], ["O", 0.638, 0.0536, 0.7989], ["Ga", 0.5236, 0.9972, 0.837], ["Al", 0.0861, 0.6846, 0.8405], ["O", 0.4212, 0.4683, 0.5621], ["O", 0.2705, 0.5149, 0.9436], ["O", 0.8697, 0.2659, 0.8404], ["Al", 0.4952, 0.0982, 0.9225], ["O", 0.806, 0.0807, 0.8679], ["Al", 0.9985, 0.8375, 0.9099], ["O", 0.2284, 0.9837, 0.8471], ["O", 0.0271, 0.6014, 0.7528], ["O", 0.0103, 0.8642, 0.8476], ["O", 0.0148, 0.364, 0.7733], ["O", 0.1075, 0.3971, 0.6525], ["Ga", 0.5789, 0.4911, 0.5898], ["O", 0.2607, 0.2635, 0.4902], ["O", 0.9511, 0.8277, 0.6905], ["Ga", 0.9674, 0.1274, 0.571], ["O", 0.6939, 0.4653, 0.7138], ["Ga", 0.3009, 0.4289, 0.5974], ["Al", 0.8965, 0.6002, 0.7812], ["O", 0.8318, 0.6835, 0.742], ["Al", 0.5491, 0.4598, 0.6874], ["Ga", 0.8315, 0.9306, 0.6881], ["O", 0.8898, 0.3831, 0.5631], ["O", 0.0165, 0.22, 0.5267], ["Al", 0.4667, 0.1882, 0.7099], ["O", 0.4473, 0.0245, 0.735], ["Ga", 0.0879, 0.0322, 0.7186], ["O", 0.563, 0.4482, 0.8132], ["Ga", 0.0312, 0.3831, 0.5956], ["O", 0.5689, 0.305, 0.6862], ["O", 0.7498, 0.8418, 0.8127], ["O", 0.1445, 0.0757, 0.5679], ["Ga", 0.47, 0.3388, 0.5298], ["Al", 0.7439, 0.9713, 0.9003], ["O", 0.6065, 0.6577, 0.7702], ["O", 0.4746, 0.25, 0.9094], ["Ga", 0.6267, 0.6954, 0.5148], ["Al", 0.8788, 0.337, 0.7925], ["O", 0.3606, 0.8937, 0.9823], ["O", 0.8079, 0.4784, 0.7908], ["O", 0.9311, 0.6683, 0.8277], ["Al", 0.7007, 0.2601, 0.7162], ["O", 0.1218, 0.6244, 0.4555], ["O", 0.0788, 0.998, 0.7721], ["O", 0.281, 0.7887, 0.4802], ["O", 0.3573, 0.0375, 0.911], ["O", 0.8976, 0.4007, 0.9793], ["O", 0.1837, 0.2089, 0.8893], ["O", 0.2121, 0.9398, 0.6973], ["O", 0.9312, 0.0593, 0.695], ["Ga", 0.187, 0.2165, 0.5373], ["Al", 0.5834, 0.0294, 0.6564], ["O", 0.2713, 0.5582, 0.633], ["Ga", 0.7388, 0.011, 0.5869], ["Ga", 0.5035, 0.8691, 0.5782], ["O", 0.4848, 0.3963, 0.4782], ["O", 0.5236, 0.7175, 0.9549], ["Al", 0.9634, 0.6785, 0.7061], ["O", 0.9363, 0.551, 0.6739], ["Al", 0.3776, 0.895, 0.7068], ["Ga", 0.7173, 0.7766, 0.7641], ["O", 0.7658, 0.2442, 0.7692], ["O", 0.4994, 0.7853, 0.5258], ["O", 0.4934, 0.7381, 0.6132], ["O", 0.2993, 0.7547, 0.9085], ["O", 0.381, 0.491, 0.8735], ["O", 0.9865, 0.2242, 0.6181], ["Ga", 0.6559, 0.4994, 0.7706], ["O", 0.4646, 0.4815, 0.7342], ["O", 0.5612, 0.4571, 0.9235], ["Ga", 0.4556, 0.6437, 0.7461], ["O", 0.8953, 0.9832, 0.5641], ["O", 0.3206, 0.289, 0.628], ["O", 0.7632, 0.0008, 0.9521], ["O", 0.7961, 0.2826, 0.4865], ["O", 0.3814, 0.7903, 0.7503], ["Al", 0.9213, 0.3358, 0.5107], ["O", 0.1376, 0.835, 0.6144], ["O", 0.3371, 0.9083, 0.5586], ["O", 0.837, 0.2909, 0.687], ["O", 0.4507, 0.1173, 0.6592], ["O", 0.0782, 0.6944, 0.8959], ["Al", 0.1114, 0.5533, 0.6508], ["O", 0.3862, 0.3463, 0.9794], ["O", 0.8959, 0.747, 0.5635], ["O", 0.3909, 0.6263, 0.8077], ["O", 0.1853, 0.1063, 0.9803], ["O", 0.759, 0.7664, 0.4916], ["O", 0.3444, 0.3422, 0.8085], ["Ga", 0.619, 0.615, 0.9272], ["Ga", 0.813, 0.4534, 0.6716], ["Ga", 0.2163, 0.2838, 0.6723], ["O", 0.6318, 0.2526, 0.8465], ["O", 0.7535, 0.5868, 0.9553], ["O", 0.4429, 0.8651, 0.8316], ["Al", 0.1778, 0.8114, 0.667], ["O", 0.0883, 0.8328, 0.5397], ["O", 0.5226, 0.8984, 0.6772], ["Al", 0.958, 0.1992, 0.6719], ["Al", 0.2003, 0.6544, 0.9279], ["O", 0.7407, 0.7197, 0.6463], ["Ga", 0.6243, 0.3201, 0.8997], ["O", 0.5905, 0.0068, 0.8912], ["O", 0.6151, 0.6176, 0.4617], ["Ga", 0.2684, 0.9047, 0.8984], ["O", 0.1043, 0.1833, 0.6925], ["O", 0.5032, 0.2608, 0.7589], ["O", 0.7344, 0.9868, 0.6453], ["O", 0.9764, 0.1955, 0.9353], ["O", 0.1394, 0.54, 0.8254], ["O", 0.5459, 0.0283, 0.5988], ["Ga", 0.5944, 0.7628, 0.6602], ["O", 0.1724, 0.3614, 0.5678], ["O", 0.2482, 0.4721, 0.7551], ["O", 0.6641, 0.6118, 0.5623], ["O", 0.1124, 0.9479, 0.9185], ["O", 0.9816, 0.4527, 0.4853], ["Ga", 0.2935, 0.4899, 0.8242], ["O", 0.3273, 0.2693, 0.7128], ["O", 0.4399, 0.9897, 0.4822], ["O", 0.14, 0.6461, 0.9809], ["O", 0.5117, 0.6512, 0.6906], ["Ga", 0.2937, 0.1279, 0.8626], ["Al", 0.7549, 0.3209, 0.583], ["Ga", 0.4246, 0.1688, 0.6065], ["O", 0.9609, 0.8057, 0.9613], ["O", 0.6161, 0.3518, 0.56], ["Al", 0.8648, 0.8054, 0.8425], ["O", 0.6268, 0.1267, 0.4587], ["O", 0.677, 0.8633, 0.5718], ["O", 0.6191, 0.6538, 0.873], ["Al", 0.3465, 0.7802, 0.8044], ["O", 0.6398, 0.1136, 0.7066], ["O", 0.8386, 0.8473, 0.8939], ["O", 0.7279, 0.427, 0.6236]]}, "definitions": "The barrier for holes is the channel's valence edge less the insulator's, and that for electrons is the insulator's conduction edge less the channel's. By our own rule, the glass's valence edge passes over one filled level for every 20 anions, which in oxides usually puts it 0.2 to 0.7 eV under the highest, and with nitrogen can put it further. Its conduction edge passes over up to as many empty levels that are spread over fewer than ten atoms.", "run_times": ["r²SCAN and HSE06 on the channel's crystal in our DFT code (8 atoms): 44 s on 16 vCPUs (Intel Xeon).", "melt, quench and vibrations of the glass with PET-MAD, 6 runs (125 atoms): 2,563 to 3,198 s each on 4 vCPUs (AMD EPYC).", "r²SCAN relaxation of the glass in our DFT code, 6 runs (125 atoms): 83 to 258 s each on 16 vCPUs (AMD EPYC).", "levels of the glass in our DFT code, once with HSE06 and twice with dielectric-dependent PBE0, 6 runs (125 atoms): 264 to 330 s each on 16 vCPUs (AMD EPYC).", "melt and quench of the insulator on the channel with PET-MAD, 10 runs (254 atoms): 1,251 to 1,963 s each on 16 vCPUs (AMD EPYC).", "r²SCAN relaxation of the stack in our DFT code, 10 runs (254 atoms): 256 to 722 s each on 16 vCPUs (AMD EPYC, Intel Xeon)."]}